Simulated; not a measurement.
{"formula": "Cs3LiNp3Se8", "space_group": "R-3m", "property": "Mössbauer parameters", "of": {"nucleus": "237Np"}, "method": {"name": "r²SCAN+rVV10", "program": "dft", "known_error": "In our tests its isomer shifts missed 6 measured ones by 6 mm/s on average, of a range of 92."}, "notes": ["The parameters are for atoms at rest. They are calculated with harder PAW data than usual. Velocities are for the γ ray of 59.54 keV. The coupling is eQVzz, for the ground level's tabulated quadrupole moment Q of +3886 mb (Stone, IAEA, INDC(NDS)-0833, 2021).", "The isomer shift is against NpAl₂, from the density at the nucleus by a straight line that is fitted to the measured shifts of 6 sites. So few sites, of which only one is in a metal, make the known error itself unsure. The one of Np(VI) was missed by 16 mm/s when it was left out of the fit. We haven't compared this nucleus's calculated couplings with measured ones.", "Spin–orbit coupling is left out, which can move the gradients at and beside Np. In our tests it moved some heavy elements' by next to nothing, and Bi's in Bi₂Se₃ by over half.", "The gradients are those of the magnetic state, whose order, uneven filling of the orbitals or slight distortion can give a site a gradient or an asymmetry that the structure's symmetry forbids.", "The remaining notes are on the crystal's structure and ground state.", "A partly filled 5f shell has several states in r²SCAN, and a calculation can end in one that is up to 0.1 eV per atom above the lowest, with another gap and another ranking of the magnetic orders.", "The ground state's moments on neptunium are the spins alone, without the orbital moments that spin–orbit coupling brings. The real moments on neptunium, and their order, may be quite different, or they may vanish.", "r²SCAN puts the filled 5f levels of neptunium too high and the empty ones too low, so the real gap may be much wider than r²SCAN's.", "r²SCAN+rVV10 can choose the wrong magnetic order, or give one to a crystal that really has none."], "structure": {"cell": {"a": 8.368, "c": 25.001}, "sites": [["Cs", "9d", 0.5, 0, 0.5], ["Li", "3a", 0, 0, 0], ["Np", "9e", 0.5, 0, 0], ["Se", "6c", 0, 0, 0.27], ["Se", "18h", 0.1606, 0.8394, 0.6066]], "relaxed_in": "r²SCAN+rVV10", "starting_structure": "a calculated one from the Alexandria database"}, "values": {"sites": {"Np": {"isomer_shift_mm_per_s": 0, "quadrupole_coupling_mm_per_s": null}}}, "ground_state": {"method": "r²SCAN+rVV10", "program": "dft", "energy_above_hull_meV_per_atom": 60, "magnetic_order": "antiferromagnetic"}, "notes_on_the_results": {"notes": ["At Np the calculation gives a quadrupole coupling eQVzz of +25.18 mm/s, from Vzz = +12.9 at 70° to its shortest bond (to Se) and η = 0.06, with Vzz in 10²¹ V/m².", "No quadrupole coupling is given as a value, since the f shell may be partly filled, and this calculation can't be relied on for which of its orbitals are filled.", "No hyperfine field is given, since at Np it usually comes mostly from the 5f electrons' orbital moment, which needs spin–orbit coupling."]}, "run_times": {"this_property": ["r²SCAN+rVV10 single point with electric field gradients, with its SCF unconverged, 2 runs (30 atoms, 48 k-points, spin-polarised, 800 eV cutoff): 44 to 81 min each on 32 vCPUs (Intel Xeon).", "r²SCAN+rVV10 single point with electric field gradients (30 atoms, 48 k-points, spin-polarised, 800 eV cutoff): 97 min on 32 vCPUs (Intel Xeon).", "Together these used 119 vCPU-hours."]}}